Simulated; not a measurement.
{"formula": "CaFeGaO4", "space_group": "Cmcm", "property": "magnetic ground state among collinear orders", "method": {"name": "r²SCAN+U (U = 2.5 eV on Fe)", "program": "dft", "known_error": "On oxides and halides with a U in our tests, it told rightly whether a magnet has a net moment or is an antiferromagnet in 158 of 184, missed measured ordered moments by 0.3 μB on average, and gave an order to 10 of 11 that really have none. Its competing phases and elements may have used one too. Put on one zero, their energies agreed within 0.13 meV per atom in nine of ten, but about one magnetic run in fifty ended in another state."}, "notes": ["The moments are spins alone, and a site's is that within a sphere whose radius is about 0.4 of its atom's shortest bond.", "A label such as O1 counts that element's sites, in the structure's order.", "In our tests on oxides, the gap in r²SCAN with a U missed measured ones by 0.5 eV on average, and was about as often too wide as too narrow."], "caution": "Some of these results are doubtful; see the notes after them.", "values": {"magnetic_order": "antiferromagnetic", "kind_of_order_is_decided_in_this_method": true, "net_moment_μB_per_formula_unit": 0.0, "site_moments_μB": {"Fe": [3.78, -3.78], "O1": [0.15, -0.15], "O2": [0.15, -0.15]}, "list_of_orders": [{"order": "the ground state's order (spins opposed in half of the Fe–Fe pairs at 4.21 Å and none at 5.56 Å)", "energy_meV_per_magnetic_atom": -7.3}, {"order": "spins opposed in half of the Fe–Fe pairs at 4.21 Å and half at 5.56 Å", "energy_meV_per_magnetic_atom": -6.9}, {"order": "spins opposed in all of the Fe–Fe pairs at 4.21 Å and none at 5.56 Å", "energy_meV_per_magnetic_atom": -6.5}, {"order": "spins opposed in half of the Fe–Fe pairs at 4.21 Å and all at 5.56 Å", "energy_meV_per_magnetic_atom": -6.0}, {"order": "parallel spins", "energy_meV_per_magnetic_atom": 0}]}, "structure": {"cell": {"a": 6.106, "b": 9.284, "c": 6.403}, "sites": [["Ca", "4a", 0, 0, 0], ["Fe", "4c", 0, 0.353, 0.25], ["Ga", "4c", 0, 0.646, 0.25], ["O", "8f", 0, 0.2523, 0.5046], ["O", "8g", 0.2206, 0.5023, 0.25]], "relaxed_in": "r²SCAN+U (U = 2.5 eV on Fe)", "starting_structure": "a calculated one from the Alexandria database"}, "ground_state": {"method": "r²SCAN+U", "program": "dft", "energy_above_hull_meV_per_atom": 73}, "notes_on_the_results": {"notes": ["By their coarse meshes of k-points, the list's energies can be several meV off.", "Spins are opposed in half of the Fe–Fe pairs at 4.21 Å and in half at 4.82 Å. The spins form (001) layers 3.2 Å apart, two up and two down.", "This is the lowest state found from ten collinear starts. The list's distances and energies, per Fe, are from rougher runs with fewer k-points, on the structure relaxed from parallel spins. With the full k-points, and relaxed only where that promised a gain, this state lies 7.3 meV per Fe below parallel spins. Relaxing this order promised next to no gain, so its structure is the one to which the parallel start relaxed. The list leaves out further states, from −4.6 up."]}}